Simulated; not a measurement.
{"formula": "Ba3Sr3Sb2N2", "space_group": "P6_3/mmc", "property": "point defect", "of": {"defect": "O on N's site"}, "method": {"name": "HSE06 supercell at one k-point, with the atoms held where r²SCAN+rVV10 left them after a search in PBEsol, and corrected for its size", "program": "VASP 6.6.1, with our DFT code for the band gap and the permittivities, and pydefect 0.10.1 for the correction"}, "notes": ["Charges from +1 to −1 were calculated, in a supercell of 60 atoms whose images lie 12.6 Å apart. There, at one mean-value k-point, away from Γ, VASP relaxed ten defect structures with PBEsol, and then, with r²SCAN+rVV10, the best at each charge that the defect held. A relaxation stops, often at its first step in the second functional, once it is predicted to gain under 4 meV more in the first or 8 meV in the second, and that gain is counted. One that runs out of steps may have up to 50 meV left. The size correction (after Kumagai and Oba) uses a static permittivity of 28 to 36 by axis.", "Only the nearest neighbours are listed, so longer bonds may be left out.", "A shallow level's depth isn't the hybrid's own, since the model takes its mass and permittivity from the study in r²SCAN.", "The remaining notes are on the crystal's structure and ground state.", "Without spin–orbit coupling, a narrow gap in r²SCAN+rVV10 of a compound of Sb, Te, Hg or Tl can be too wide as well as too narrow."], "caution": "Some of these results are doubtful; see the notes after them.", "structure": {"cell": {"a": 7.428, "c": 12.553}, "sites": [["Ba", "6h", 0.8277, 0.6554, 0.25], ["Sr", "6g", 0.5, 0, 0], ["Sb", "2a", 0, 0, 0], ["Sb", "2c", "1/3", "2/3", 0.25], ["N", "4f", "1/3", "2/3", 0.6147]], "relaxed_in": "r²SCAN+rVV10", "starting_structure": "a calculated one from the Materials Project"}, "values": {"host_band_gap_eV": 1.34, "stable_charges": [1, 0], "transition_levels": [{"charges": "+1/0", "above_valence_band_eV": 1.34, "below_conduction_band_eV": 0.0, "kind": "shallow donor"}]}, "ground_state": {"method": "r²SCAN+rVV10", "program": "our DFT code", "energy_above_hull_meV_per_atom": 12, "magnetic_order": "none"}, "notes_on_the_results": {"notes": ["VASP then ran HSE06 on two of the defect's structures and on the perfect cell, with the atoms held. Those are the states that were stable in r²SCAN or might become so, and the hybrid hasn't tested any other charge. The valence-band top is the perfect cell's highest level, moved by r²SCAN's step from its k-point to the true top, and the gap of 1.3 eV is HSE06's by our DFT code. These values leave out spin–orbit coupling, which narrows the ground state's gap by 0.06 eV.", "As the Fermi level rises through the gap, the defect's charge goes from +1 to 0. (+1/0) is shallow: no deeper state of its electron was found, and a hydrogen-like model with a calculated band mass of 0.46 free-electron masses binds it by under 0.01 eV. No negative state was found to be stable in the gap.", "Counting from the valence-band top, the study from r²SCAN+rVV10's energies, in the same gap, has (+1/0) shallow, under 0.01 eV from the conduction-band bottom by a hydrogen-like model.", "At a charge of +1, it has 3 Sr at 2.56 Å and 3 Ba at 2.80 Å, where N had 3 Sr at 2.58 Å and 3 Ba at 2.68 Å.", "In HSE06 some of the charge is in a band at a charge of 0, so that state is left out.", "At a charge of −1 the extra electrons spread widely from each of the search's usual starting structures that settled in PBEsol, whose conduction band lies too low. So four distorted starting structures were relaxed again at a k-point where that band lies 0.37 eV higher. None gave a settled structure with those electrons localised in the gap. A DX centre isn't ruled out.", "These further numbers aren't settled. A state at a charge of 0 isn't counted, since some of the charge is in a band. If it is counted, then by HSE06's own states, at +1 and 0, (+1/0) lies 0.02 eV inside the conduction band. The energy of so spread an electron depends on the cell. At its one k-point, the perfect crystal's lowest empty level lies 0.19 eV above the conduction-band bottom, and the electron gains up to 0.07 eV by exchange with itself."], "on_the_method": {"known_error": "Twenty donors' levels were 0.13 eV from measured ones on average, but the eight deeper than 0.1 eV were 0.3 off and the worst 1.2."}}, "run_times": {"this_property": ["Our DFT code, r²SCAN single point, 2 runs (20 atoms): 14 s (18 k-points) and 14 s (75 k-points) on 4 vCPUs (Intel Xeon 6975P-C).", "Our DFT code, r²SCAN single point with band energies, 2 runs (20 atoms, 75 k-points): 14 s (bands at 3 k-points) and 87 s (bands at 48 k-points) on 4 vCPUs (Intel Xeon).", "Our DFT code, HSE06 single point with band energies (20 atoms, 48 k-points, bands at 2 k-points): 4.2 min on 32 vCPUs (Intel Xeon).", "Our DFT code, r²SCAN single point with band energies (20 atoms, 48 k-points, bands at 4 k-points): 29 s on 4 vCPUs (Intel Xeon).", "Our DFT code, r²SCAN DFPT Γ-point phonons, permittivity and Born charges with their ground state (20 atoms, 75 k-points, further k-points of its own for the field's response): 6.2 min on 16 vCPUs (Intel Xeon).", "pydefect, finite-size charge corrections, 10 runs: 2 to 3 s each on 4 vCPUs, summing to 23 s.", "Its runs, timed or not, include those on the perfect crystal, and the semilocal search for the defect's structures."]}}